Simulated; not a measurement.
{"material": "amorphous La₀.₇Sr₀.₃O₁.₃₅ on 4H-SiC", "family": "amorphous insulators on GaN and silicon carbide", "design": {"channel": "4H-SiC", "host": "La", "guest": "Sr", "share": 0.3, "nitrogen": 0}, "what": "one periodic stack of amorphous La₀.₇Sr₀.₃O₁.₃₅ and 4H-SiC(0001), with two interfaces", "formula": "La26Sr11C120H24O62Si120", "method": "Quenched from the melt with the learned potential PET-MAD, and partly relaxed in r²SCAN with the channel's inner planes held. The barriers use this stack's line-up, HSE06 edges for the channel, and dielectric-dependent PBE0 edges for the vibrating glass. The channel is two mirrored halves, whose backs are capped with hydrogen and face each other across a gap.", "check_against_measurements": {"summary": "Barriers for holes were compared with 18 photoemission values from three groups, mostly of simple oxides on GaN. A change of insulator within one group's values was 0.63 eV off, against 1.03 eV for predicting no change, but among the metal oxides alone it was hardly better than predicting no change. Barriers for electrons failed the same check (1.6 eV off, no better than no change), and oxynitrides, the interface's own dipole and the other properties are unchecked.", "properties": {"barrier for holes": {"bar": "missed, with an error in a change of 0.63 eV, where 0.5 was allowed and predicting no change gives 1.03", "least_change_taken_as_resolved": "0.65 eV"}}, "failed": {"barrier for electrons": "an error in a change of 1.63 eV, against a bar of 0.50 and 1.60 for predicting no change"}}, "known_limit": "Against 12 measured cases on GaN and SiC, ten of this method's conduction edges were within about 0.8 eV, as often high as low. MgO's was about 3 eV too low, and that of an oxide of Al and Ti 1.5 eV too high. So a change in the barrier for electrons between insulators was no better than predicting none.", "caveats": ["By our own rule, a cell is partly crystallised if its cations' strongest Bragg peak is over half a perfect crystal's. Glassy ones have 0.15 to 0.4 of it, and some lie between.", "The hybrid's gaps of these glasses can miss those of real films by about 2 eV either way. Silica's is 9.9 eV against a measured 8.9 (Afanas'ev and Stesmans, 2000), and MgO's barriers on GaN are 2.3 eV for holes and 0.1 for electrons, against a measured 1.2 and 2.8 (Supardan and colleagues, 2019)."], "quench_ps": 13.8, "partly_crystallised": false, "strongest_bragg_peak_of_the_cations": 0.346, "barriers_ev": {"electrons": 0.322, "holes": 1.302}, "r2scan_gap_at_one_k_point_ev": 1.347, "largest_force_left_ev_angstrom": 0.062, "structure_from_learned_potential": {"lattice_angstrom": [[9.228, 5.328, 0.0], [-9.228, 5.328, 0.0], [0.0, 0.0, 47.99]], "sites_fractional": [["Si", 1.0, 0.4993, 0.5732], ["Si", 0.1655, 0.8318, 0.5727], ["Si", 0.9936, 0.9981, 0.5733], ["Si", 0.165, 0.3317, 0.5736], ["Si", 0.3318, 0.6733, 0.5712], ["Si", 0.3323, 0.1646, 0.5724], ["Si", 0.493, 0.4966, 0.5721], ["Si", 0.6612, 0.8309, 0.5709], ["Si", 0.499, 0.9987, 0.5673], ["Si", 0.6606, 0.3298, 0.5736], ["Si", 0.8299, 0.6648, 0.5635], ["Si", 0.8316, 0.1633, 0.573], ["C", 0.1619, 0.666, 0.5582], ["C", 0.3298, 0.9976, 0.5579], ["C", 0.1638, 0.164, 0.5593], ["C", 0.3299, 0.5016, 0.5588], ["C", 0.4981, 0.8332, 0.5563], ["C", 0.4978, 0.332, 0.5586], ["C", 0.6622, 0.6629, 0.5576], ["C", 0.8304, 0.9981, 0.5582], ["C", 0.6668, 0.1684, 0.5585], ["C", 0.8303, 0.4965, 0.5591], ["C", 0.9986, 0.8332, 0.5587], ["C", 0.9982, 0.3322, 0.5594], ["Si", 0.1658, 0.6662, 0.519], ["Si", 0.3328, 0.9994, 0.5185], ["Si", 0.166, 0.1668, 0.5196], ["Si", 0.3319, 0.4996, 0.5193], ["Si", 0.4997, 0.8335, 0.5178], ["Si", 0.4992, 0.3327, 0.5192], ["Si", 0.6651, 0.6658, 0.5179], ["Si", 0.8334, 0.0006, 0.5191], ["Si", 0.6667, 0.1669, 0.5188], ["Si", 0.8327, 0.4984, 0.5185], ["Si", 0.0007, 0.8344, 0.5184], ["Si", 0.0004, 0.3332, 0.5196], ["C", 0.1667, 0.5, 0.5056], ["C", 0.3333, 0.8333, 0.5056], ["C", 0.1667, 1.0, 0.5056], ["C", 0.3333, 0.3333, 0.5056], ["C", 0.5, 0.6667, 0.5056], ["C", 0.5, 0.1667, 0.5056], ["C", 0.6667, 0.5, 0.5056], ["C", 0.8333, 0.8333, 0.5056], ["C", 0.6667, 1.0, 0.5056], ["C", 0.8333, 0.3333, 0.5056], ["C", 0.0, 0.6667, 0.5056], ["C", 0.0, 0.1667, 0.5056], ["Si", 0.1667, 0.5, 0.4661], ["Si", 0.3333, 0.8333, 0.4661], ["Si", 0.1667, 1.0, 0.4661], ["Si", 0.3333, 0.3333, 0.4661], ["Si", 0.5, 0.6667, 0.4661], ["Si", 0.5, 0.1667, 0.4661], ["Si", 0.6667, 0.5, 0.4661], ["Si", 0.8333, 0.8333, 0.4661], ["Si", 0.6667, 1.0, 0.4661], ["Si", 0.8333, 0.3333, 0.4661], ["Si", 0.0, 0.6667, 0.4661], ["Si", 0.0, 0.1667, 0.4661], ["C", 0.1667, 0.6667, 0.453], ["C", 0.3333, 0.0, 0.453], ["C", 0.1667, 0.1667, 0.453], ["C", 0.3333, 0.5, 0.453], ["C", 0.5, 0.8333, 0.453], ["C", 0.5, 0.3333, 0.453], ["C", 0.6667, 0.6667, 0.453], ["C", 0.8333, 0.0, 0.453], ["C", 0.6667, 0.1667, 0.453], ["C", 0.8333, 0.5, 0.453], ["C", 0.0, 0.8333, 0.453], ["C", 0.0, 0.3333, 0.453], ["Si", 0.1667, 0.6667, 0.4136], ["Si", 0.3333, 0.0, 0.4136], ["Si", 0.1667, 0.1667, 0.4136], ["Si", 0.3333, 0.5, 0.4136], ["Si", 0.5, 0.8333, 0.4136], ["Si", 0.5, 0.3333, 0.4136], ["Si", 0.6667, 0.6667, 0.4136], ["Si", 0.8333, 0.0, 0.4136], ["Si", 0.6667, 0.1667, 0.4136], ["Si", 0.8333, 0.5, 0.4136], ["Si", 0.0, 0.8333, 0.4136], ["Si", 0.0, 0.3333, 0.4136], ["C", 1.0, 0.5, 0.4006], ["C", 0.1667, 0.8333, 0.4006], ["C", 0.0, 0.0, 0.4006], ["C", 0.1667, 0.3333, 0.4006], ["C", 0.3333, 0.6667, 0.4006], ["C", 0.3333, 0.1667, 0.4006], ["C", 0.5, 0.5, 0.4006], ["C", 0.6667, 0.8333, 0.4006], ["C", 0.5, 1.0, 0.4006], ["C", 0.6667, 0.3333, 0.4006], ["C", 0.8333, 0.6667, 0.4006], ["C", 0.8333, 0.1667, 0.4006], ["Si", 1.0, 0.5, 0.3612], ["Si", 0.1667, 0.8333, 0.3612], ["Si", 0.0, 0.0, 0.3612], ["Si", 0.1667, 0.3333, 0.3612], ["Si", 0.3333, 0.6667, 0.3612], ["Si", 0.3333, 0.1667, 0.3612], ["Si", 0.5, 0.5, 0.3612], ["Si", 0.6667, 0.8333, 0.3612], ["Si", 0.5, 1.0, 0.3612], ["Si", 0.6667, 0.3333, 0.3612], ["Si", 0.8333, 0.6667, 0.3612], ["Si", 0.8333, 0.1667, 0.3612], ["C", 0.1667, 0.6667, 0.348], ["C", 0.3333, 0.0, 0.348], ["C", 0.1667, 0.1667, 0.348], ["C", 0.3333, 0.5, 0.348], ["C", 0.5, 0.8333, 0.348], ["C", 0.5, 0.3333, 0.348], ["C", 0.6667, 0.6667, 0.348], ["C", 0.8333, 0.0, 0.348], ["C", 0.6667, 0.1667, 0.348], ["C", 0.8333, 0.5, 0.348], ["C", 0.0, 0.8333, 0.348], ["C", 0.0, 0.3333, 0.348], ["H", 0.1667, 0.6667, 0.3257], ["H", 0.3333, 0.0, 0.3257], ["H", 0.1667, 0.1667, 0.3257], ["H", 0.3333, 0.5, 0.3257], ["H", 0.5, 0.8333, 0.3257], ["H", 0.5, 0.3333, 0.3257], ["H", 0.6667, 0.6667, 0.3257], ["H", 0.8333, 0.0, 0.3257], ["H", 0.6667, 0.1667, 0.3257], ["H", 0.8333, 0.5, 0.3257], ["H", 0.0, 0.8333, 0.3257], ["H", 0.0, 0.3333, 0.3257], ["Si", 0.9964, 0.5013, 0.9999], ["Si", 0.1694, 0.832, 0.9989], ["Si", 0.0026, 0.0031, 0.9994], ["Si", 0.1684, 0.3352, 1.0], ["Si", 0.3345, 0.666, 0.9982], ["Si", 0.3337, 0.1646, 0.9988], ["Si", 0.5, 0.4976, 0.9983], ["Si", 0.6711, 0.8441, 0.9994], ["Si", 0.5001, 0.9994, 0.0048], ["Si", 0.6623, 0.3287, 0.0018], ["Si", 0.8334, 0.6697, 0.9992], ["Si", 0.8334, 0.1717, 0.0004], ["C", 0.1675, 0.6659, 0.0124], ["C", 0.332, 0.9994, 0.0134], ["C", 0.1688, 0.1677, 0.0126], ["C", 0.3359, 0.5012, 0.0125], ["C", 0.4995, 0.8319, 0.0133], ["C", 0.4974, 0.3318, 0.0132], ["C", 0.6663, 0.6699, 0.0115], ["C", 0.8376, 0.0056, 0.0132], ["C", 0.6667, 0.1661, 0.0149], ["C", 0.8296, 0.5005, 0.013], ["C", 0.0019, 0.8344, 0.0122], ["C", 0.0012, 0.3365, 0.013], ["Si", 0.1668, 0.6663, 0.052], ["Si", 0.3327, 0.9999, 0.0529], ["Si", 0.1671, 0.1669, 0.0521], ["Si", 0.3339, 0.5003, 0.052], ["Si", 0.4996, 0.8324, 0.0528], ["Si", 0.4989, 0.3333, 0.0524], ["Si", 0.6665, 0.6671, 0.0517], ["Si", 0.8345, 0.001, 0.0524], ["Si", 0.6668, 0.1665, 0.0536], ["Si", 0.8328, 0.5006, 0.0524], ["Si", 0.0001, 0.8333, 0.052], ["Si", 0.0006, 0.334, 0.0523], ["C", 0.1667, 0.5, 0.0655], ["C", 0.3333, 0.8333, 0.0655], ["C", 0.1667, 1.0, 0.0655], ["C", 0.3333, 0.3333, 0.0655], ["C", 0.5, 0.6667, 0.0655], ["C", 0.5, 0.1667, 0.0655], ["C", 0.6667, 0.5, 0.0655], ["C", 0.8333, 0.8333, 0.0655], ["C", 0.6667, 1.0, 0.0655], ["C", 0.8333, 0.3333, 0.0655], ["C", 0.0, 0.6667, 0.0655], ["C", 0.0, 0.1667, 0.0655], ["Si", 0.1667, 0.5, 0.1049], ["Si", 0.3333, 0.8333, 0.1049], ["Si", 0.1667, 1.0, 0.1049], ["Si", 0.3333, 0.3333, 0.1049], ["Si", 0.5, 0.6667, 0.1049], ["Si", 0.5, 0.1667, 0.1049], ["Si", 0.6667, 0.5, 0.1049], ["Si", 0.8333, 0.8333, 0.1049], ["Si", 0.6667, 1.0, 0.1049], ["Si", 0.8333, 0.3333, 0.1049], ["Si", 0.0, 0.6667, 0.1049], ["Si", 0.0, 0.1667, 0.1049], ["C", 0.1667, 0.6667, 0.1181], ["C", 0.3333, 0.0, 0.1181], ["C", 0.1667, 0.1667, 0.1181], ["C", 0.3333, 0.5, 0.1181], ["C", 0.5, 0.8333, 0.1181], ["C", 0.5, 0.3333, 0.1181], ["C", 0.6667, 0.6667, 0.1181], ["C", 0.8333, 0.0, 0.1181], ["C", 0.6667, 0.1667, 0.1181], ["C", 0.8333, 0.5, 0.1181], ["C", 0.0, 0.8333, 0.1181], ["C", 0.0, 0.3333, 0.1181], ["Si", 0.1667, 0.6667, 0.1574], ["Si", 0.3333, 0.0, 0.1574], ["Si", 0.1667, 0.1667, 0.1574], ["Si", 0.3333, 0.5, 0.1574], ["Si", 0.5, 0.8333, 0.1574], ["Si", 0.5, 0.3333, 0.1574], ["Si", 0.6667, 0.6667, 0.1574], ["Si", 0.8333, 0.0, 0.1574], ["Si", 0.6667, 0.1667, 0.1574], ["Si", 0.8333, 0.5, 0.1574], ["Si", 0.0, 0.8333, 0.1574], ["Si", 0.0, 0.3333, 0.1574], ["C", 1.0, 0.5, 0.1704], ["C", 0.1667, 0.8333, 0.1704], ["C", 0.0, 0.0, 0.1704], ["C", 0.1667, 0.3333, 0.1704], ["C", 0.3333, 0.6667, 0.1704], ["C", 0.3333, 0.1667, 0.1704], ["C", 0.5, 0.5, 0.1704], ["C", 0.6667, 0.8333, 0.1704], ["C", 0.5, 1.0, 0.1704], ["C", 0.6667, 0.3333, 0.1704], ["C", 0.8333, 0.6667, 0.1704], ["C", 0.8333, 0.1667, 0.1704], ["Si", 1.0, 0.5, 0.2099], ["Si", 0.1667, 0.8333, 0.2099], ["Si", 0.0, 0.0, 0.2099], ["Si", 0.1667, 0.3333, 0.2099], ["Si", 0.3333, 0.6667, 0.2099], ["Si", 0.3333, 0.1667, 0.2099], ["Si", 0.5, 0.5, 0.2099], ["Si", 0.6667, 0.8333, 0.2099], ["Si", 0.5, 1.0, 0.2099], ["Si", 0.6667, 0.3333, 0.2099], ["Si", 0.8333, 0.6667, 0.2099], ["Si", 0.8333, 0.1667, 0.2099], ["C", 0.1667, 0.6667, 0.223], ["C", 0.3333, 0.0, 0.223], ["C", 0.1667, 0.1667, 0.223], ["C", 0.3333, 0.5, 0.223], ["C", 0.5, 0.8333, 0.223], ["C", 0.5, 0.3333, 0.223], ["C", 0.6667, 0.6667, 0.223], ["C", 0.8333, 0.0, 0.223], ["C", 0.6667, 0.1667, 0.223], ["C", 0.8333, 0.5, 0.223], ["C", 0.0, 0.8333, 0.223], ["C", 0.0, 0.3333, 0.223], ["H", 0.1667, 0.6667, 0.2453], ["H", 0.3333, 0.0, 0.2453], ["H", 0.1667, 0.1667, 0.2453], ["H", 0.3333, 0.5, 0.2453], ["H", 0.5, 0.8333, 0.2453], ["H", 0.5, 0.3333, 0.2453], ["H", 0.6667, 0.6667, 0.2453], ["H", 0.8333, 0.0, 0.2453], ["H", 0.6667, 0.1667, 0.2453], ["H", 0.8333, 0.5, 0.2453], ["H", 0.0, 0.8333, 0.2453], ["H", 0.0, 0.3333, 0.2453], ["La", 0.9658, 0.929, 0.7043], ["O", 0.8252, 0.1565, 0.6065], ["Sr", 0.5667, 0.691, 0.9351], ["O", 0.4778, 0.6037, 0.7795], ["O", 0.5407, 0.3063, 0.9124], ["La", 0.5937, 0.3441, 0.8644], ["O", 0.972, 0.7426, 0.7338], ["O", 0.3355, 0.1536, 0.9648], ["O", 0.3572, 0.5254, 0.9088], ["La", 0.4154, 0.9847, 0.6363], ["O", 0.6638, 0.328, 0.6073], ["O", 0.8171, 0.839, 0.9128], ["O", 0.8205, 0.184, 0.967], ["Sr", 0.6222, 0.0248, 0.7066], ["O", 0.2318, 0.51, 0.7239], ["O", 0.7656, 0.5974, 0.8612], ["Sr", 0.1683, 0.2322, 0.8297], ["La", 0.5631, 0.4262, 0.6438], ["La", 0.2474, 0.9401, 0.8476], ["O", 0.1316, 0.1482, 0.7273], ["O", 0.1662, 0.8407, 0.6063], ["O", 0.7103, 0.8384, 0.7159], ["O", 0.0942, 0.8995, 0.6695], ["La", 0.8512, 0.8471, 0.8655], ["La", 0.182, 0.6944, 0.7106], ["O", 0.1217, 0.4588, 0.8472], ["O", 0.2096, 0.0449, 0.8082], ["O", 0.8907, 0.0664, 0.8439], ["Sr", 0.7149, 0.6688, 0.7496], ["O", 0.5383, 0.6374, 0.6592], ["O", 0.5336, 0.1723, 0.7383], ["La", 0.9871, 0.5934, 0.8628], ["La", 0.1671, 0.1321, 0.6397], ["O", 0.0886, 0.3012, 0.7914], ["La", 0.0388, 0.6833, 0.6439], ["O", 0.636, 0.806, 0.6029], ["La", 0.4806, 0.6287, 0.7023], ["O", 0.8276, 0.2735, 0.7056], ["O", 0.542, 0.4633, 0.7205], ["La", 0.7396, 0.3758, 0.7344], ["O", 0.9826, 0.5035, 0.9661], ["La", 0.1442, 0.4937, 0.9345], ["O", 0.5805, 0.9691, 0.8014], ["La", 0.3196, 0.3016, 0.9311], ["La", 0.4069, 0.7708, 0.7744], ["O", 0.8345, 0.8182, 0.7915], ["O", 0.1787, 0.8357, 0.9651], ["O", 0.8129, 0.2789, 0.7736], ["La", 0.6014, 0.9781, 0.8513], ["O", 0.6341, 0.0567, 0.6564], ["Sr", 0.9228, 0.2625, 0.8744], ["La", 0.637, 0.5977, 0.8135], ["O", 0.9831, 0.9866, 0.6068], ["O", 0.9944, 0.5025, 0.6069], ["La", 0.827, 0.3051, 0.6426], ["La", 0.0602, 0.8359, 0.7811], ["O", 0.17, 0.3298, 0.6075], ["O", 0.4298, 0.4113, 0.8427], ["O", 0.3414, 0.6656, 0.9644], ["O", 0.0703, 0.4837, 0.6656], ["O", 0.691, 0.4686, 0.7831], ["O", 0.6506, 0.3052, 0.9682], ["La", 0.9941, 0.4502, 0.7993], ["O", 0.2922, 0.7729, 0.6675], ["Sr", 0.843, 0.0639, 0.7897], ["O", 0.1591, 0.6722, 0.7738], ["O", 0.8, 0.5078, 0.6565], ["O", 0.5009, 0.4848, 0.9642], ["O", 0.0553, 0.7339, 0.8241], ["O", 0.9661, 0.0929, 0.6702], ["O", 0.6772, 0.8753, 0.9664], ["Sr", 0.5289, 0.0922, 0.9392], ["O", 0.4082, 0.8147, 0.7284], ["Sr", 0.3699, 0.2105, 0.7061], ["O", 0.0811, 0.2441, 0.9113], ["La", 0.8612, 0.0666, 0.9331], ["O", 0.6891, 0.0776, 0.9012], ["La", 0.7691, 0.4676, 0.9365], ["O", 0.0052, 0.0054, 0.9651], ["O", 0.3325, 0.7023, 0.6042], ["O", 0.6074, 0.7577, 0.8513], ["La", 0.2971, 0.5415, 0.6377], ["La", 0.062, 0.305, 0.6969], ["O", 0.4869, 0.1198, 0.8445], ["Sr", 0.2773, 0.369, 0.7582], ["O", 0.8089, 0.3639, 0.8442], ["La", 0.0268, 0.8493, 0.9343], ["O", 0.1719, 0.338, 0.966], ["O", 0.3534, 0.8027, 0.8598], ["O", 0.8359, 0.6727, 0.9645], ["O", 0.4237, 0.1744, 0.6603], ["O", 0.4867, 0.494, 0.6055], ["La", 0.3619, 0.5832, 0.8624], ["O", 0.0702, 0.8506, 0.8851], ["Sr", 0.567, 0.1915, 0.7914], ["Sr", 0.7611, 0.9294, 0.6398], ["O", 0.2803, 0.3511, 0.6698], ["O", 0.3406, 0.1558, 0.6058], ["O", 0.9478, 0.4792, 0.907]]}, "structure_after_r2scan": {"lattice_angstrom": [[9.228, 5.328, 0.0], [-9.228, 5.328, 0.0], [0.0, 0.0, 47.99]], "sites_fractional": [["Si", 0.0009, 0.4996, 0.5726], ["Si", 0.1661, 0.8311, 0.5725], ["Si", 0.9963, 0.9985, 0.5729], ["Si", 0.1676, 0.3321, 0.5736], ["Si", 0.3302, 0.6721, 0.5712], ["Si", 0.3373, 0.1667, 0.5721], ["Si", 0.4968, 0.4976, 0.572], ["Si", 0.6632, 0.8335, 0.5711], ["Si", 0.5003, 0.9992, 0.5626], ["Si", 0.6641, 0.332, 0.5732], ["Si", 0.8322, 0.6658, 0.5637], ["Si", 0.8345, 0.1632, 0.5727], ["C", 0.1629, 0.6661, 0.5578], ["C", 0.3317, 0.9979, 0.5577], ["C", 0.1671, 0.1645, 0.5594], ["C", 0.3325, 0.5025, 0.559], ["C", 0.4985, 0.8325, 0.5563], ["C", 0.5007, 0.3334, 0.5583], ["C", 0.6646, 0.6655, 0.5579], ["C", 0.8322, 0.9982, 0.5581], ["C", 0.6683, 0.168, 0.5585], ["C", 0.8318, 0.4974, 0.5585], ["C", 0.0005, 0.8337, 0.5584], ["C", 1.0, 0.3322, 0.5592], ["Si", 0.1656, 0.6658, 0.519], ["Si", 0.3323, 0.9992, 0.518], ["Si", 0.1666, 0.1671, 0.5198], ["Si", 0.332, 0.4995, 0.5196], ["Si", 0.4997, 0.8327, 0.5175], ["Si", 0.4997, 0.3334, 0.5192], ["Si", 0.666, 0.6664, 0.5182], ["Si", 0.834, 0.0004, 0.5192], ["Si", 0.6675, 0.1675, 0.5183], ["Si", 0.8328, 0.499, 0.5184], ["Si", 0.0005, 0.8338, 0.5184], ["Si", 0.0011, 0.3331, 0.5198], ["C", 0.1667, 0.5, 0.5056], ["C", 0.3333, 0.8333, 0.5056], ["C", 0.1667, 1.0, 0.5056], ["C", 0.3333, 0.3333, 0.5056], ["C", 0.5, 0.6667, 0.5056], ["C", 0.5, 0.1667, 0.5056], ["C", 0.6667, 0.5, 0.5056], ["C", 0.8333, 0.8333, 0.5056], ["C", 0.6667, 1.0, 0.5056], ["C", 0.8333, 0.3333, 0.5056], ["C", 0.0, 0.6667, 0.5056], ["C", 0.0, 0.1667, 0.5056], ["Si", 0.1667, 0.5, 0.4661], ["Si", 0.3333, 0.8333, 0.4661], ["Si", 0.1667, 1.0, 0.4661], ["Si", 0.3333, 0.3333, 0.4661], ["Si", 0.5, 0.6667, 0.4661], ["Si", 0.5, 0.1667, 0.4661], ["Si", 0.6667, 0.5, 0.4661], ["Si", 0.8333, 0.8333, 0.4661], ["Si", 0.6667, 1.0, 0.4661], ["Si", 0.8333, 0.3333, 0.4661], ["Si", 0.0, 0.6667, 0.4661], ["Si", 0.0, 0.1667, 0.4661], ["C", 0.1667, 0.6667, 0.453], ["C", 0.3333, 0.0, 0.453], ["C", 0.1667, 0.1667, 0.453], ["C", 0.3333, 0.5, 0.453], ["C", 0.5, 0.8333, 0.453], ["C", 0.5, 0.3333, 0.453], ["C", 0.6667, 0.6667, 0.453], ["C", 0.8333, 0.0, 0.453], ["C", 0.6667, 0.1667, 0.453], ["C", 0.8333, 0.5, 0.453], ["C", 0.0, 0.8333, 0.453], ["C", 0.0, 0.3333, 0.453], ["Si", 0.1667, 0.6667, 0.4136], ["Si", 0.3333, 0.0, 0.4136], ["Si", 0.1667, 0.1667, 0.4136], ["Si", 0.3333, 0.5, 0.4136], ["Si", 0.5, 0.8333, 0.4136], ["Si", 0.5, 0.3333, 0.4136], ["Si", 0.6667, 0.6667, 0.4136], ["Si", 0.8333, 0.0, 0.4136], ["Si", 0.6667, 0.1667, 0.4136], ["Si", 0.8333, 0.5, 0.4136], ["Si", 0.0, 0.8333, 0.4136], ["Si", 0.0, 0.3333, 0.4136], ["C", 1.0, 0.5, 0.4006], ["C", 0.1667, 0.8333, 0.4006], ["C", 0.0, 0.0, 0.4006], ["C", 0.1667, 0.3333, 0.4006], ["C", 0.3333, 0.6667, 0.4006], ["C", 0.3333, 0.1667, 0.4006], ["C", 0.5, 0.5, 0.4006], ["C", 0.6667, 0.8333, 0.4006], ["C", 0.5, 1.0, 0.4006], ["C", 0.6667, 0.3333, 0.4006], ["C", 0.8333, 0.6667, 0.4006], ["C", 0.8333, 0.1667, 0.4006], ["Si", 1.0, 0.5, 0.3612], ["Si", 0.1667, 0.8333, 0.3612], ["Si", 0.0, 0.0, 0.3612], ["Si", 0.1667, 0.3333, 0.3612], ["Si", 0.3333, 0.6667, 0.3612], ["Si", 0.3333, 0.1667, 0.3612], ["Si", 0.5, 0.5, 0.3612], ["Si", 0.6667, 0.8333, 0.3612], ["Si", 0.5, 1.0, 0.3612], ["Si", 0.6667, 0.3333, 0.3612], ["Si", 0.8333, 0.6667, 0.3612], ["Si", 0.8333, 0.1667, 0.3612], ["C", 0.1667, 0.6667, 0.348], ["C", 0.3333, 0.0, 0.348], ["C", 0.1667, 0.1667, 0.348], ["C", 0.3333, 0.5, 0.348], ["C", 0.5, 0.8333, 0.348], ["C", 0.5, 0.3333, 0.348], ["C", 0.6667, 0.6667, 0.348], ["C", 0.8333, 0.0, 0.348], ["C", 0.6667, 0.1667, 0.348], ["C", 0.8333, 0.5, 0.348], ["C", 0.0, 0.8333, 0.348], ["C", 0.0, 0.3333, 0.348], ["H", 0.1667, 0.6667, 0.3257], ["H", 0.3333, 0.0, 0.3257], ["H", 0.1667, 0.1667, 0.3257], ["H", 0.3333, 0.5, 0.3257], ["H", 0.5, 0.8333, 0.3257], ["H", 0.5, 0.3333, 0.3257], ["H", 0.6667, 0.6667, 0.3257], ["H", 0.8333, 0.0, 0.3257], ["H", 0.6667, 0.1667, 0.3257], ["H", 0.8333, 0.5, 0.3257], ["H", 0.0, 0.8333, 0.3257], ["H", 0.0, 0.3333, 0.3257], ["Si", 0.0, 0.4998, 0.0002], ["Si", 0.1694, 0.8285, 0.9993], ["Si", 0.0038, 0.0019, 0.9999], ["Si", 0.1676, 0.334, 0.9989], ["Si", 0.3369, 0.6681, 0.9999], ["Si", 0.3342, 0.1654, 0.9983], ["Si", 0.4997, 0.4986, 0.9987], ["Si", 0.672, 0.8453, 0.9987], ["Si", 0.4999, 0.9992, 0.0091], ["Si", 0.6626, 0.3314, 0.0009], ["Si", 0.8349, 0.6697, 0.9981], ["Si", 0.833, 0.1704, 0.9999], ["C", 0.1685, 0.6651, 0.0133], ["C", 0.3323, 0.9991, 0.0131], ["C", 0.1699, 0.1681, 0.0124], ["C", 0.3347, 0.5002, 0.0126], ["C", 0.5022, 0.8338, 0.014], ["C", 0.498, 0.3322, 0.013], ["C", 0.6677, 0.671, 0.011], ["C", 0.8379, 0.0052, 0.013], ["C", 0.6665, 0.1671, 0.0144], ["C", 0.832, 0.5009, 0.0124], ["C", 0.0027, 0.8331, 0.0122], ["C", 0.0008, 0.3339, 0.0129], ["Si", 0.1663, 0.6656, 0.0523], ["Si", 0.3321, 1.0, 0.0532], ["Si", 0.1676, 0.1677, 0.0518], ["Si", 0.333, 0.4994, 0.0519], ["Si", 0.5003, 0.8323, 0.0535], ["Si", 0.4989, 0.3335, 0.0521], ["Si", 0.6673, 0.6676, 0.0513], ["Si", 0.8348, 0.001, 0.0521], ["Si", 0.6673, 0.1672, 0.0538], ["Si", 0.8329, 0.5009, 0.052], ["Si", 0.9998, 0.8324, 0.0518], ["Si", 0.0008, 0.3332, 0.0521], ["C", 0.1667, 0.5, 0.0655], ["C", 0.3333, 0.8333, 0.0655], ["C", 0.1667, 1.0, 0.0655], ["C", 0.3333, 0.3333, 0.0655], ["C", 0.5, 0.6667, 0.0655], ["C", 0.5, 0.1667, 0.0655], ["C", 0.6667, 0.5, 0.0655], ["C", 0.8333, 0.8333, 0.0655], ["C", 0.6667, 1.0, 0.0655], ["C", 0.8333, 0.3333, 0.0655], ["C", 0.0, 0.6667, 0.0655], ["C", 0.0, 0.1667, 0.0655], ["Si", 0.1667, 0.5, 0.1049], ["Si", 0.3333, 0.8333, 0.1049], ["Si", 0.1667, 1.0, 0.1049], ["Si", 0.3333, 0.3333, 0.1049], ["Si", 0.5, 0.6667, 0.1049], ["Si", 0.5, 0.1667, 0.1049], ["Si", 0.6667, 0.5, 0.1049], ["Si", 0.8333, 0.8333, 0.1049], ["Si", 0.6667, 1.0, 0.1049], ["Si", 0.8333, 0.3333, 0.1049], ["Si", 0.0, 0.6667, 0.1049], ["Si", 0.0, 0.1667, 0.1049], ["C", 0.1667, 0.6667, 0.1181], ["C", 0.3333, 0.0, 0.1181], ["C", 0.1667, 0.1667, 0.1181], ["C", 0.3333, 0.5, 0.1181], ["C", 0.5, 0.8333, 0.1181], ["C", 0.5, 0.3333, 0.1181], ["C", 0.6667, 0.6667, 0.1181], ["C", 0.8333, 0.0, 0.1181], ["C", 0.6667, 0.1667, 0.1181], ["C", 0.8333, 0.5, 0.1181], ["C", 0.0, 0.8333, 0.1181], ["C", 0.0, 0.3333, 0.1181], ["Si", 0.1667, 0.6667, 0.1574], ["Si", 0.3333, 0.0, 0.1574], ["Si", 0.1667, 0.1667, 0.1574], ["Si", 0.3333, 0.5, 0.1574], ["Si", 0.5, 0.8333, 0.1574], ["Si", 0.5, 0.3333, 0.1574], ["Si", 0.6667, 0.6667, 0.1574], ["Si", 0.8333, 0.0, 0.1574], ["Si", 0.6667, 0.1667, 0.1574], ["Si", 0.8333, 0.5, 0.1574], ["Si", 0.0, 0.8333, 0.1574], ["Si", 0.0, 0.3333, 0.1574], ["C", 1.0, 0.5, 0.1704], ["C", 0.1667, 0.8333, 0.1704], ["C", 0.0, 0.0, 0.1704], ["C", 0.1667, 0.3333, 0.1704], ["C", 0.3333, 0.6667, 0.1704], ["C", 0.3333, 0.1667, 0.1704], ["C", 0.5, 0.5, 0.1704], ["C", 0.6667, 0.8333, 0.1704], ["C", 0.5, 1.0, 0.1704], ["C", 0.6667, 0.3333, 0.1704], ["C", 0.8333, 0.6667, 0.1704], ["C", 0.8333, 0.1667, 0.1704], ["Si", 1.0, 0.5, 0.2099], ["Si", 0.1667, 0.8333, 0.2099], ["Si", 0.0, 0.0, 0.2099], ["Si", 0.1667, 0.3333, 0.2099], ["Si", 0.3333, 0.6667, 0.2099], ["Si", 0.3333, 0.1667, 0.2099], ["Si", 0.5, 0.5, 0.2099], ["Si", 0.6667, 0.8333, 0.2099], ["Si", 0.5, 1.0, 0.2099], ["Si", 0.6667, 0.3333, 0.2099], ["Si", 0.8333, 0.6667, 0.2099], ["Si", 0.8333, 0.1667, 0.2099], ["C", 0.1667, 0.6667, 0.223], ["C", 0.3333, 0.0, 0.223], ["C", 0.1667, 0.1667, 0.223], ["C", 0.3333, 0.5, 0.223], ["C", 0.5, 0.8333, 0.223], ["C", 0.5, 0.3333, 0.223], ["C", 0.6667, 0.6667, 0.223], ["C", 0.8333, 0.0, 0.223], ["C", 0.6667, 0.1667, 0.223], ["C", 0.8333, 0.5, 0.223], ["C", 0.0, 0.8333, 0.223], ["C", 0.0, 0.3333, 0.223], ["H", 0.1667, 0.6667, 0.2453], ["H", 0.3333, 0.0, 0.2453], ["H", 0.1667, 0.1667, 0.2453], ["H", 0.3333, 0.5, 0.2453], ["H", 0.5, 0.8333, 0.2453], ["H", 0.5, 0.3333, 0.2453], ["H", 0.6667, 0.6667, 0.2453], ["H", 0.8333, 0.0, 0.2453], ["H", 0.6667, 0.1667, 0.2453], ["H", 0.8333, 0.5, 0.2453], ["H", 0.0, 0.8333, 0.2453], ["H", 0.0, 0.3333, 0.2453], ["La", 0.0082, 0.943, 0.7038], ["O", 0.8262, 0.154, 0.606], ["Sr", 0.6198, 0.6956, 0.9354], ["O", 0.5257, 0.6397, 0.7783], ["O", 0.5733, 0.3209, 0.9114], ["La", 0.637, 0.3722, 0.8637], ["O", 0.0134, 0.755, 0.7337], ["O", 0.3343, 0.1488, 0.9643], ["O", 0.3907, 0.5472, 0.9098], ["La", 0.4388, 0.9839, 0.6403], ["O", 0.6733, 0.3305, 0.6067], ["O", 0.8555, 0.8634, 0.9127], ["O", 0.8126, 0.1798, 0.9666], ["Sr", 0.6771, 0.0486, 0.7072], ["O", 0.2729, 0.528, 0.7222], ["O", 0.8134, 0.6297, 0.859], ["Sr", 0.2247, 0.2629, 0.8296], ["La", 0.5889, 0.43, 0.6435], ["La", 0.2943, 0.9625, 0.847], ["O", 0.1742, 0.162, 0.7264], ["O", 0.1697, 0.844, 0.6059], ["O", 0.7539, 0.8563, 0.7156], ["O", 0.1354, 0.9126, 0.6685], ["La", 0.9009, 0.8825, 0.8654], ["La", 0.2232, 0.7149, 0.7142], ["O", 0.174, 0.4891, 0.8468], ["O", 0.2483, 0.0654, 0.8085], ["O", 0.9397, 0.0976, 0.8424], ["Sr", 0.7538, 0.6844, 0.7493], ["O", 0.5801, 0.6514, 0.6579], ["O", 0.5899, 0.1997, 0.7382], ["La", 0.0247, 0.6143, 0.8615], ["La", 0.1832, 0.1293, 0.6383], ["O", 0.151, 0.3324, 0.7906], ["La", 0.072, 0.6813, 0.6436], ["O", 0.6329, 0.8182, 0.6033], ["La", 0.5225, 0.6569, 0.701], ["O", 0.8729, 0.297, 0.7034], ["O", 0.5674, 0.4826, 0.721], ["La", 0.7931, 0.4019, 0.7326], ["O", 0.9982, 0.5006, 0.9663], ["La", 0.1891, 0.5305, 0.9362], ["O", 0.6467, 0.0109, 0.8006], ["La", 0.349, 0.3135, 0.9304], ["La", 0.4692, 0.8149, 0.7738], ["O", 0.8835, 0.8463, 0.7902], ["O", 0.1845, 0.8273, 0.9657], ["O", 0.8778, 0.3249, 0.7725], ["La", 0.6578, 0.0179, 0.8501], ["O", 0.6581, 0.0532, 0.6578], ["Sr", 0.9818, 0.2916, 0.8742], ["La", 0.6822, 0.6335, 0.8134], ["O", 0.9881, 0.987, 0.6064], ["O", 0.9949, 0.5041, 0.6061], ["La", 0.8511, 0.3077, 0.6427], ["La", 0.1045, 0.8612, 0.7807], ["O", 0.1775, 0.3311, 0.6073], ["O", 0.478, 0.4475, 0.8429], ["O", 0.3558, 0.6823, 0.9664], ["O", 0.0974, 0.4732, 0.6605], ["O", 0.7212, 0.4931, 0.7839], ["O", 0.6521, 0.3104, 0.9675], ["La", 0.0681, 0.4883, 0.7973], ["O", 0.3219, 0.7687, 0.6679], ["Sr", 0.9045, 0.0964, 0.789], ["O", 0.2182, 0.7066, 0.7701], ["O", 0.8295, 0.5143, 0.6564], ["O", 0.4979, 0.4875, 0.9649], ["O", 0.1144, 0.7532, 0.8223], ["O", 0.9919, 0.0977, 0.6704], ["O", 0.6742, 0.8785, 0.9658], ["Sr", 0.5706, 0.1033, 0.9374], ["O", 0.4574, 0.8442, 0.7275], ["Sr", 0.4139, 0.2276, 0.7063], ["O", 0.1188, 0.2212, 0.9081], ["La", 0.901, 0.0909, 0.9337], ["O", 0.7425, 0.1154, 0.9012], ["La", 0.8068, 0.4704, 0.9369], ["O", 0.0075, 0.0018, 0.9659], ["O", 0.3297, 0.7019, 0.6041], ["O", 0.6579, 0.7937, 0.8511], ["La", 0.332, 0.5476, 0.6364], ["La", 0.106, 0.3194, 0.6953], ["O", 0.5308, 0.1499, 0.843], ["Sr", 0.3392, 0.4005, 0.7565], ["O", 0.8499, 0.3825, 0.8461], ["La", 0.0623, 0.8738, 0.9335], ["O", 0.167, 0.3362, 0.9647], ["O", 0.4129, 0.8398, 0.8594], ["O", 0.8395, 0.6726, 0.9633], ["O", 0.4689, 0.1857, 0.6613], ["O", 0.4976, 0.4965, 0.6054], ["La", 0.4123, 0.6185, 0.8631], ["O", 0.1155, 0.8763, 0.8848], ["Sr", 0.6311, 0.2333, 0.7914], ["Sr", 0.7786, 0.9247, 0.6399], ["O", 0.3144, 0.3536, 0.6672], ["O", 0.355, 0.1569, 0.6053], ["O", 0.9984, 0.5124, 0.9074]]}, "definitions": "The barrier for holes is the channel's valence edge less the insulator's, and that for electrons is the insulator's conduction edge less the channel's. By our own rule, the glass's valence edge passes over one filled level for every 20 anions, which in oxides usually puts it 0.2 to 0.7 eV under the highest, and with nitrogen can put it further. Its conduction edge passes over up to as many empty levels that are spread over fewer than ten atoms.", "run_times": ["r²SCAN and HSE06 on the channel's crystal (8 atoms): 8 s on 16 vCPUs (Intel Xeon).", "melt, quench and vibrations of the glass with PET-MAD, 6 runs (94 atoms): 1,243 to 1,308 s each on 4 vCPUs (AMD EPYC).", "r²SCAN relaxation of the glass in the DFT code, 6 runs (94 atoms): 327 to 1,416 s each on 16 vCPUs (Intel Xeon).", "levels of the glass in the DFT code, once with HSE06 and twice with dielectric-dependent PBE0, 6 runs (94 atoms): 475 to 871 s each on 16 vCPUs (Intel Xeon).", "melt and quench of the insulator on the channel with PET-MAD, 10 runs (267 atoms): 1,314 to 2,033 s each on 16 vCPUs (AMD EPYC).", "r²SCAN relaxation of the stack in the DFT code, 10 runs (363 atoms): 246 to 812 s each on 16 vCPUs (Intel Xeon)."]}